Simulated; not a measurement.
{"formula": "Ta4Mn2Si5", "space_group": "Ibam", "property": "orbital make-up of the electronic states", "method": {"name": "r²SCAN, with Löwdin's projections of the states", "program": "our DFT code", "known_error": "In our tests on 61 crystals, our DFT code and VASP agreed within 0.05 eV on a centre and 1 point on a share nine times in ten, but another choice of orbitals often changes a share by 10 to 60% of itself, and typically moves a centre by 0.1 eV, or by 0.3 for an early metal's d and 0.7 for a metal's p."}, "notes": ["Our DFT code projects the states on free atoms' orbitals, made orthogonal by Löwdin's method, and our own script averages over energy, so counts and shares are approximate.", "A shell's centre is the mean energy of the middle 80% of its filled states, over all its element's atoms, and its marks are the means around their 10% and 90% points. Its count includes its share of the bonds, so a formally empty shell has one too.", "Energies are from the Fermi level, and states are counted down to −12 eV, or −17 for Ta 5d and Si 3p. A shell may have gaps between its marks, so its centre is a mean and needn't be a level. Weight in a distant band can pull a mark far out, and the centre too.", "Densities of states are of both spins, and are converged to about 5%, except beside narrow peaks and in dips. Those at the Fermi level are averaged over about 0.1 eV, so beside a steep edge they take in its tail.", "The rest of the states lies in shells that aren't named, such as most elements' outer s, or in no orbital, as between the atoms. Most metals' empty p shells aren't projected on, so their neighbours' counts and shares take in part of that weight.", "These states are calculated without spin–orbit coupling, which would split Ta 5d.", "The remaining notes are on the crystal's structure and ground state.", "r²SCAN can give a metal moments that are too large, or that the real one lacks, and can choose the wrong order."], "structure": {"cell": {"a": 7.887, "b": 16.078, "c": 4.955}, "sites": [["Ta", "8j", 0.1113, 0.1415, 0], ["Ta", "8j", 0.2443, 0.4366, 0], ["Mn", "8g", 0, 0.3055, 0.25], ["Si", "4a", 0, 0, 0.25], ["Si", "8j", 0.0816, 0.5707, 0], ["Si", "8j", 0.2051, 0.7818, 0]], "relaxed_in": "r²SCAN", "starting_structure": "a calculated one from the Alexandria database"}, "values": {"filled_shells": {"Ta 5d": {"electrons_per_atom": 4.3, "centre_eV": -3.05, "lower_mark_eV": -7.2, "upper_mark_eV": -0.7}, "Mn 3d": {"electrons_per_atom": 5.9, "centre_eV": -2.57, "lower_mark_eV": -4.9, "upper_mark_eV": -0.8}, "Si 3p": {"electrons_per_atom": 2.9, "centre_eV": -4.4, "lower_mark_eV": -8.2, "upper_mark_eV": -1.9}}, "states_at_the_fermi_level_per_eV_per_atom": 0.38, "mean_states_per_eV_per_atom_in_ranges_from_the_fermi_level": {"−1.5 to 0 eV": 0.52, "−0.3 to 0 eV": 0.42, "0 to 0.3 eV": 0.45, "0 to 1.5 eV": 0.52}, "shares_at_the_fermi_level_percent": {"Ta 5d": 55, "Mn 3d": 25, "Si 3p": 11, "the rest": 8}, "states_at_the_fermi_level_per_eV_per_atom_of_its_element": {"Ta 5d": 0.57, "Mn 3d": 0.53, "Si 3p": 0.095}}, "ground_state": {"method": "r²SCAN", "program": "our DFT code", "energy_above_hull_meV_per_atom": 44, "magnetic_order": "antiferromagnetic"}, "notes_on_the_results": {"notes": ["Within 1.5 eV of the Fermi level the density of states, per eV and atom and averaged over about 0.1 eV, is highest (0.95) at the lower end of that range. Within 1.5 eV of the Fermi level it is lowest (0.37) at −0.65 eV."]}, "run_times": {"this_property": ["Our DFT code, r²SCAN single point with density of states (22 atoms, 8×8×8 k-mesh, 14×14×14 k-mesh for the density of states, spin-polarised): 16 min on 16 vCPUs (Intel Xeon)."]}}